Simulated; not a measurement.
{"formula": "YAlS3", "space_group": "Ama2", "property": "electric field gradients and quadrupole couplings", "method": {"name": "r²SCAN+rVV10", "program": "dft", "known_error": "In our tests on 74 crystals, 83 quadrupole couplings of various elements lay typically 10% from the measured ones, and within 25% four times in five, though small ones can be far off."}, "notes": ["The gradients are for atoms at rest. Vzz is the tensor's principal value of largest size. A coupling is the size of eQVzz/h, for the isotope's tabulated quadrupole moment Q (Stone, IAEA, INDC(NDS)-0833, 2021). A site's number counts its element's sites in the structure's order.", "The remaining notes are on the crystal's structure and ground state.", "The gap in r²SCAN+rVV10 is typically 20 to 30% too narrow, by our tests."], "caution": "Some of these results are doubtful; see the notes after them.", "values": {"sites": {"Y": {"Vzz_1e21_V_per_m2": 2.56, "asymmetry": 0.43}, "Al": {"Vzz_1e21_V_per_m2": 1.68, "asymmetry": 0.36, "Vzz_axis": "at 82° to its shortest bond (to S)", "isotope": "27Al", "quadrupole_coupling_size_MHz": 5.97, "highest_NQR_line_MHz": 1.75}, "S1": {"Vzz_1e21_V_per_m2": 7.99, "asymmetry": 0.38, "isotope": "33S", "quadrupole_coupling_size_MHz": 13.4, "highest_NQR_line_MHz": 6.86}, "S2": {"Vzz_1e21_V_per_m2": 3.77, "asymmetry": 0.95, "isotope": "33S", "quadrupole_coupling_size_MHz": 6.33, "highest_NQR_line_MHz": 3.61}, "S3": {"Vzz_1e21_V_per_m2": 5.99, "asymmetry": 0.19, "isotope": "33S", "quadrupole_coupling_size_MHz": 10.1, "highest_NQR_line_MHz": 5.06}}}, "structure": {"cell": {"a": 3.864, "b": 20.73, "c": 6.327}, "sites": [["Y", "4b", 0.25, 0.17, 0], ["Al", "4b", 0.25, 0.3828, 0.0651], ["S", "4b", 0.25, 0.0735, 0.7008], ["S", "4b", 0.25, 0.2833, 0.2273], ["S", "4b", 0.25, 0.3883, 0.7163]], "relaxed_in": "r²SCAN+rVV10", "starting_structure": "a calculated one from the Alexandria database"}, "ground_state": {"method": "r²SCAN+rVV10", "program": "dft", "energy_above_hull_meV_per_atom": 65, "magnetic_order": "none"}, "notes_on_the_results": {"notes": ["By Löwdin's projections, Al's p orbital along the axis of Vzz holds 0.49 electrons, and the two across it 0.55 each on average. These counts move charge from anions to cations, so they compare only between sites with like neighbours, and to about 0.03 electron. In our tests an imbalance of under 0.2 electron followed the gradient poorly.", "Where the asymmetry is near 1, Vzz's sign and axis say little."]}, "run_times": {"this_property": ["r²SCAN+rVV10 single point with electric field gradients (10 atoms, 144 k-points): 22 s on 4 vCPUs (AMD EPYC).", "r²SCAN+rVV10 single point (10 atoms, 144 k-points): 30 s on 4 vCPUs (AMD EPYC).", "Together these used 3.5 vCPU-minutes."]}}